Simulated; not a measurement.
{"formula": "BiI", "space_group": "C2/m", "property": "effective masses", "method": {"name": "r²SCAN+rVV10 without spin–orbit coupling or phonons, as the bare bands' conductivity masses, averaged over each edge's carriers at 300 K", "program": "The DFT code and BoltzTraP2 26.3.1", "known_error": "In our tests on two lead chalcogenides, of whose gaps spin–orbit coupling takes much, masses without it were about four times the measured ones or more."}, "notes": ["A carrier's mass is the harmonic mean over directions.", "The distance to the next band is the least at one k-point, among the states within 0.1 eV of the edge.", "Coordinates of k are in the reciprocal axes of the conventional cell.", "The remaining notes are on the crystal's structure and ground state.", "Without spin–orbit coupling, the gap in r²SCAN+rVV10 of a compound of Pb, Bi or Po can be far wider than the real one, as it is in PbTe and Bi₂Te₃.", "With spin–orbit coupling a gap in r²SCAN+rVV10 is usually too narrow, so it needn't be nearer the real one than the gap without."], "caution": "Some of these results are doubtful; see the notes after them.", "structure": {"cell": {"a": 14.805, "b": 4.363, "c": 10.571, "beta": 108.4}, "sites": [["Bi", "4i", 0.1772, 0, 0.4898], ["Bi", "4i", 0.2065, 0, 0.7896], ["I", "4i", 0.1354, 0, 0.1192], ["I", "4i", 0.4511, 0, 0.2739]], "relaxed_in": "r²SCAN+rVV10", "starting_structure": "a measured one from the Crystallography Open Database"}, "values": {"electron_mass_mₑ": 0.22, "electron_masses_by_direction_mₑ": {"along b": 0.11, "at 2° from a": 0.23, "at 2° from the normal to the ab plane": 2.3}, "electron_density_of_states_mass_mₑ": 0.39, "effective_density_of_conduction_states_at_300_K_per_cm3": 6e+18, "conduction_bottom_at": "zone-boundary point k = (1, 0, 0)", "distance_to_the_next_conduction_band_eV": 0.33, "hole_mass_mₑ": 0.78, "hole_masses_by_direction_mₑ": {"at 2° from a": 0.52, "along b": 0.55, "at 2° from the normal to the ab plane": 10}, "hole_density_of_states_mass_mₑ": 1.5, "effective_density_of_valence_states_at_300_K_per_cm3": 4.8e+19, "valence_top_at": "near k = (1.04, 0, −0.33)", "distance_to_the_next_valence_band_eV": 0.31}, "measured": ["Measured: electron mass 0.15 m_e (2.6e+18 carriers per cm³, in the basal plane, Shubnikov-de Haas cyclotron mass)."], "ground_state": {"method": "r²SCAN+rVV10", "program": "dft", "energy_above_hull_meV_per_atom": 12, "magnetic_order": "none"}, "notes_on_the_results": {"notes": ["Spin–orbit coupling, which is left out, takes much of HSE06's gap, so the real masses may be far from these, and even several times lighter.", "The valence band comes within 0.02 eV of its top at the zone-boundary point k = (1, 0, 0) too.", "With spin–orbit coupling HSE06 leaves little or no gap, so the real crystal may be a semimetal without these band edges."]}, "run_times": {"this_property": ["r²SCAN+rVV10 single point with band energies, 6 runs (8 atoms, 80 k-points): from 8 s (bands at 56 k-points) to 20 s (bands at 320 k-points) on 16 vCPUs (AMD EPYC), summing to 97 s.", "r²SCAN+rVV10 single point with band energies (8 atoms, 80 k-points, bands at 1 k-point): 11 s on 4 vCPUs (AMD EPYC).", "BoltzTraP2, band interpolation and Boltzmann transport (8 atoms, 4 bands, 818 irreducible k-points): 32 s on 4 vCPUs (AMD EPYC).", "Together these used 29 vCPU-minutes."]}}